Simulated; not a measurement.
{"formula": "BaV2(P2O7)2", "space_group": "C2/c", "property": "band gap and magnetic moments under pressure", "method": {"name": "r²SCAN+U (U = 1 eV on V), from cells of slightly less and more volume with the shape and atoms relaxed, at 0 K", "program": "dft", "known_error": "In our tests of r²SCAN on nine mostly stiff crystals without moments, the gap's dE/d ln V was on average 1.0 eV from the measured one and its dE/dP 7 meV per GPa, though a soft crystal's error per GPa can be many times that, and those tests say nothing of a magnet's slopes."}, "notes": ["The remaining notes are on the crystal's structure and ground state.", "A real form can lie above another if it is made at high pressure or temperature. DFT can also misrank two forms, as r²SCAN puts rutile above anatase, and hcp Co above bcc.", "In our tests on oxides, the gap in r²SCAN with a U missed measured ones by 0.5 eV on average, and was about as often too wide as too narrow.", "r²SCAN+U can choose the wrong magnetic order, or give one to a crystal that really has none."], "caution": "Some of these results are doubtful; see the notes after them.", "structure": {"cell": {"a": 10.663, "b": 10.467, "c": 9.731, "beta": 102.7}, "sites": [["Ba", "4c", 0.25, 0.25, 0], ["V", "4a", 0, 0, 0], ["V", "4e", 0, 0.4512, 0.25], ["P", "8f", 0.0603, 0.3107, 0.5568], ["P", "8f", 0.2192, 0.0436, 0.2999], ["O", "8f", 0.0232, 0.1741, 0.5819], ["O", "8f", 0.0328, 0.4006, 0.8915], ["O", "8f", 0.0669, 0.3342, 0.4054], ["O", "8f", 0.1294, 0.0831, 0.164], ["O", "8f", 0.153, 0.0085, 0.4175], ["O", "8f", 0.1828, 0.4407, 0.2098], ["O", "8f", 0.1999, 0.3264, 0.6561]], "relaxed_in": "r²SCAN+U (U = 1 eV on V)", "starting_structure": "a measured one from the Crystallography Open Database"}, "values": {"gap_slope_with_pressure_meV_per_GPa": null, "gap_slope_with_log_volume_eV": null, "least_direct_gap_slope_with_log_volume_eV": -2.97, "log_moment_slope_with_log_volume": -0.06, "hydrostatic_bulk_modulus_GPa": 58.3}, "ground_state": {"method": "r²SCAN+U", "program": "dft", "energy_above_hull_meV_per_atom": 6, "band_gap_eV": 1.52, "magnetic_order": "ferrimagnetic"}, "notes_on_the_results": {"notes": ["With 2% less and more volume (steps of 0.02 in ln V), and the shape and atoms relaxed, in the same magnetic order, the pressure changes by +1.17 and −1.16 GPa, which is a bulk modulus of 58.3 GPa. Each 1% of volume changes a by 0.17%, b by 0.40% and c by 0.47%, and the angles too.", "The r²SCAN+U gap changes by +51 meV when squeezed and by −59 meV when stretched. Those make no single slope, as the top of the valence bands moves to another k-point when stretched. The squeezed side alone gives a dE/d ln V of −2.53 eV and the stretched side −2.94, and neither counts as a result.", "The least direct gap changes by +58 meV when squeezed and by −61 meV when stretched, so its dE/d ln V is −2.97 eV and its dE/dP is 51.0 meV per GPa.", "The integral of the spin density's size, which is 0.20 μB per atom, changes by +0.09% when squeezed and by −0.14% when stretched, so d ln m/d ln V is −0.06. The net moment doesn't change.", "The remaining notes are on the crystal's structure and ground state.", "The crystal lies 6 meV per atom above another structure of this formula, one from the Materials Project in space group P-1."]}, "run_times": {"this_property": ["r²SCAN+U relaxation in a fixed cell, 9 runs (42 atoms, 75 k-points, spin-polarised): from 3.4 min (4 steps) to 7.2 min (8 steps) on 16 vCPUs (AMD EPYC), summing to 49 min.", "r²SCAN+U single point with band energies, 3 runs (42 atoms, 75 k-points, spin-polarised): from 98 s (bands at 38 k-points) to 1.9 min (bands at 37 k-points) on 16 vCPUs (AMD EPYC), summing to 5.4 min.", "Together these used 15 vCPU-hours."]}}